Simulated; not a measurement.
{"material": "amorphous Ti₀.₆Tb₀.₄O₁.₈ on 4H-SiC", "family": "amorphous insulators on GaN and silicon carbide", "design": {"channel": "4H-SiC", "host": "Ti", "guest": "Tb", "share": 0.4, "nitrogen": 0}, "what": "one periodic stack of amorphous Ti₀.₆Tb₀.₄O₁.₈ and 4H-SiC(0001), with two interfaces", "formula": "Tb14Ti21C120H24O75Si120", "method": "Quenched from the melt with the learned potential PET-MAD, and partly relaxed in r²SCAN (our DFT code) with the channel's inner planes held. The barriers use this stack's line-up, HSE06 edges for the channel, and dielectric-dependent PBE0 edges for the vibrating glass. The channel is two mirrored halves, whose backs are capped with hydrogen and face each other across a gap.", "check_against_measurements": {"summary": "Barriers for holes were compared with 18 photoemission values from three groups, mostly of simple oxides on GaN. A change of insulator within one group's values was 0.63 eV off, against 1.03 eV for predicting no change, but among the metal oxides alone it was hardly better than predicting no change. Barriers for electrons failed the same check (1.6 eV off, no better than no change), and oxynitrides, the interface's own dipole and the other properties are unchecked.", "properties": {"barrier for holes": {"bar": "missed, with an error in a change of 0.63 eV, where 0.5 was allowed and predicting no change gives 1.03", "least_change_taken_as_resolved": "0.65 eV"}}, "failed": {"barrier for electrons": "an error in a change of 1.63 eV, against a bar of 0.50 and 1.60 for predicting no change"}}, "caveats": ["The learned potential treated Tb as Y. DFT has Tb with its 4f shell in the core, so the edges leave out any 4f levels.", "The hybrid's gaps of these glasses can miss those of real films by about 2 eV either way. Silica's is 9.9 eV against a measured 8.9 (Afanas'ev and Stesmans, 2000), and MgO's barriers on GaN are 2.3 eV for holes and 0.1 for electrons, against a measured 1.2 and 2.8 (Supardan and colleagues, 2019)."], "caution": "Some of these results are doubtful; see the notes after them.", "quench_ps": 13.8, "barriers_ev": {"electrons": -0.439, "holes": 2.448}, "r2scan_gap_at_one_k_point_ev": 1.498, "largest_force_left_ev_angstrom": 0.043, "structure_from_learned_potential": {"lattice_angstrom": [[9.228, 5.328, 0.0], [-9.228, 5.328, 0.0], [0.0, 0.0, 43.795]], "sites_fractional": [["Si", 0.9995, 0.5024, 0.6265], ["Si", 0.1657, 0.8355, 0.6252], ["Si", 0.0026, 0.004, 0.6254], ["Si", 0.1658, 0.3369, 0.6255], ["Si", 0.3337, 0.6724, 0.6267], ["Si", 0.3325, 0.1699, 0.6255], ["Si", 0.4998, 0.4992, 0.6269], ["Si", 0.6629, 0.8367, 0.6263], ["Si", 0.4966, 0.0022, 0.6254], ["Si", 0.6634, 0.3343, 0.6269], ["Si", 0.8351, 0.673, 0.626], ["Si", 0.8339, 0.1699, 0.6263], ["C", 0.1669, 0.6695, 0.6115], ["C", 0.3315, 0.0028, 0.6111], ["C", 0.1671, 0.17, 0.6109], ["C", 0.3353, 0.505, 0.6125], ["C", 0.4989, 0.8369, 0.6112], ["C", 0.4987, 0.3347, 0.6112], ["C", 0.6654, 0.6693, 0.6125], ["C", 0.8328, 0.0016, 0.6123], ["C", 0.6659, 0.1685, 0.6122], ["C", 0.8313, 0.5025, 0.6126], ["C", 0.0006, 0.8364, 0.6108], ["C", 0.9983, 0.3354, 0.6112], ["Si", 0.1668, 0.667, 0.5685], ["Si", 0.3329, 0.0004, 0.5682], ["Si", 0.1669, 0.1671, 0.5682], ["Si", 0.3339, 0.5011, 0.5689], ["Si", 0.4996, 0.8337, 0.5683], ["Si", 0.4997, 0.3336, 0.5684], ["Si", 0.6662, 0.6669, 0.5688], ["Si", 0.8331, 0.0002, 0.5687], ["Si", 0.6667, 0.1671, 0.5687], ["Si", 0.8328, 0.5003, 0.569], ["Si", 0.0002, 0.8337, 0.5681], ["Si", 0.9995, 0.3336, 0.5685], ["C", 0.1667, 0.5, 0.554], ["C", 0.3333, 0.8333, 0.554], ["C", 0.1667, 1.0, 0.554], ["C", 0.3333, 0.3333, 0.554], ["C", 0.5, 0.6667, 0.554], ["C", 0.5, 0.1667, 0.554], ["C", 0.6667, 0.5, 0.554], ["C", 0.8333, 0.8333, 0.554], ["C", 0.6667, 1.0, 0.554], ["C", 0.8333, 0.3333, 0.554], ["C", 0.0, 0.6667, 0.554], ["C", 0.0, 0.1667, 0.554], ["Si", 0.1667, 0.5, 0.5108], ["Si", 0.3333, 0.8333, 0.5108], ["Si", 0.1667, 1.0, 0.5108], ["Si", 0.3333, 0.3333, 0.5108], ["Si", 0.5, 0.6667, 0.5108], ["Si", 0.5, 0.1667, 0.5108], ["Si", 0.6667, 0.5, 0.5108], ["Si", 0.8333, 0.8333, 0.5108], ["Si", 0.6667, 1.0, 0.5108], ["Si", 0.8333, 0.3333, 0.5108], ["Si", 0.0, 0.6667, 0.5108], ["Si", 0.0, 0.1667, 0.5108], ["C", 0.1667, 0.6667, 0.4964], ["C", 0.3333, 0.0, 0.4964], ["C", 0.1667, 0.1667, 0.4964], ["C", 0.3333, 0.5, 0.4964], ["C", 0.5, 0.8333, 0.4964], ["C", 0.5, 0.3333, 0.4964], ["C", 0.6667, 0.6667, 0.4964], ["C", 0.8333, 0.0, 0.4964], ["C", 0.6667, 0.1667, 0.4964], ["C", 0.8333, 0.5, 0.4964], ["C", 0.0, 0.8333, 0.4964], ["C", 0.0, 0.3333, 0.4964], ["Si", 0.1667, 0.6667, 0.4533], ["Si", 0.3333, 0.0, 0.4533], ["Si", 0.1667, 0.1667, 0.4533], ["Si", 0.3333, 0.5, 0.4533], ["Si", 0.5, 0.8333, 0.4533], ["Si", 0.5, 0.3333, 0.4533], ["Si", 0.6667, 0.6667, 0.4533], ["Si", 0.8333, 0.0, 0.4533], ["Si", 0.6667, 0.1667, 0.4533], ["Si", 0.8333, 0.5, 0.4533], ["Si", 0.0, 0.8333, 0.4533], ["Si", 0.0, 0.3333, 0.4533], ["C", 1.0, 0.5, 0.439], ["C", 0.1667, 0.8333, 0.439], ["C", 0.0, 0.0, 0.439], ["C", 0.1667, 0.3333, 0.439], ["C", 0.3333, 0.6667, 0.439], ["C", 0.3333, 0.1667, 0.439], ["C", 0.5, 0.5, 0.439], ["C", 0.6667, 0.8333, 0.439], ["C", 0.5, 1.0, 0.439], ["C", 0.6667, 0.3333, 0.439], ["C", 0.8333, 0.6667, 0.439], ["C", 0.8333, 0.1667, 0.439], ["Si", 1.0, 0.5, 0.3958], ["Si", 0.1667, 0.8333, 0.3958], ["Si", 0.0, 0.0, 0.3958], ["Si", 0.1667, 0.3333, 0.3958], ["Si", 0.3333, 0.6667, 0.3958], ["Si", 0.3333, 0.1667, 0.3958], ["Si", 0.5, 0.5, 0.3958], ["Si", 0.6667, 0.8333, 0.3958], ["Si", 0.5, 1.0, 0.3958], ["Si", 0.6667, 0.3333, 0.3958], ["Si", 0.8333, 0.6667, 0.3958], ["Si", 0.8333, 0.1667, 0.3958], ["C", 0.1667, 0.6667, 0.3814], ["C", 0.3333, 0.0, 0.3814], ["C", 0.1667, 0.1667, 0.3814], ["C", 0.3333, 0.5, 0.3814], ["C", 0.5, 0.8333, 0.3814], ["C", 0.5, 0.3333, 0.3814], ["C", 0.6667, 0.6667, 0.3814], ["C", 0.8333, 0.0, 0.3814], ["C", 0.6667, 0.1667, 0.3814], ["C", 0.8333, 0.5, 0.3814], ["C", 0.0, 0.8333, 0.3814], ["C", 0.0, 0.3333, 0.3814], ["H", 0.1667, 0.6667, 0.3569], ["H", 0.3333, 0.0, 0.3569], ["H", 0.1667, 0.1667, 0.3569], ["H", 0.3333, 0.5, 0.3569], ["H", 0.5, 0.8333, 0.3569], ["H", 0.5, 0.3333, 0.3569], ["H", 0.6667, 0.6667, 0.3569], ["H", 0.8333, 0.0, 0.3569], ["H", 0.6667, 0.1667, 0.3569], ["H", 0.8333, 0.5, 0.3569], ["H", 0.0, 0.8333, 0.3569], ["H", 0.0, 0.3333, 0.3569], ["Si", 0.9993, 0.496, 0.9991], ["Si", 0.1655, 0.827, 1.0], ["Si", 0.0083, 0.0007, 0.9993], ["Si", 0.168, 0.3358, 0.9998], ["Si", 0.3332, 0.664, 0.0002], ["Si", 0.3374, 0.1724, 0.0013], ["Si", 0.4999, 0.5009, 0.9994], ["Si", 0.6646, 0.8361, 0.9985], ["Si", 0.4974, 0.0049, 0.9996], ["Si", 0.6676, 0.3379, 0.9984], ["Si", 0.8347, 0.673, 0.998], ["Si", 0.8376, 0.166, 0.9985], ["C", 0.166, 0.6617, 0.0142], ["C", 0.3305, 0.0007, 0.0145], ["C", 0.169, 0.1702, 0.0141], ["C", 0.3343, 0.4996, 0.0146], ["C", 0.4984, 0.8356, 0.0136], ["C", 0.5037, 0.3371, 0.0147], ["C", 0.6659, 0.669, 0.013], ["C", 0.8365, 0.9994, 0.013], ["C", 0.6702, 0.17, 0.0124], ["C", 0.8348, 0.5033, 0.0128], ["C", 0.0017, 0.8332, 0.0143], ["C", 0.0003, 0.3319, 0.0142], ["Si", 0.1663, 0.6655, 0.0573], ["Si", 0.3326, 0.9999, 0.0574], ["Si", 0.1668, 0.1672, 0.0574], ["Si", 0.3335, 0.4998, 0.0575], ["Si", 0.4997, 0.8337, 0.057], ["Si", 0.5011, 0.3343, 0.0576], ["Si", 0.6666, 0.6672, 0.0567], ["Si", 0.8339, 0.9997, 0.0568], ["Si", 0.6677, 0.1676, 0.0566], ["Si", 0.8336, 0.5007, 0.0566], ["Si", 0.0, 0.8332, 0.0572], ["Si", 0.9999, 0.333, 0.0573], ["C", 0.1667, 0.5, 0.0717], ["C", 0.3333, 0.8333, 0.0717], ["C", 0.1667, 1.0, 0.0717], ["C", 0.3333, 0.3333, 0.0717], ["C", 0.5, 0.6667, 0.0717], ["C", 0.5, 0.1667, 0.0717], ["C", 0.6667, 0.5, 0.0717], ["C", 0.8333, 0.8333, 0.0717], ["C", 0.6667, 1.0, 0.0717], ["C", 0.8333, 0.3333, 0.0717], ["C", 0.0, 0.6667, 0.0717], ["C", 0.0, 0.1667, 0.0717], ["Si", 0.1667, 0.5, 0.115], ["Si", 0.3333, 0.8333, 0.115], ["Si", 0.1667, 1.0, 0.115], ["Si", 0.3333, 0.3333, 0.115], ["Si", 0.5, 0.6667, 0.115], ["Si", 0.5, 0.1667, 0.115], ["Si", 0.6667, 0.5, 0.115], ["Si", 0.8333, 0.8333, 0.115], ["Si", 0.6667, 1.0, 0.115], ["Si", 0.8333, 0.3333, 0.115], ["Si", 0.0, 0.6667, 0.115], ["Si", 0.0, 0.1667, 0.115], ["C", 0.1667, 0.6667, 0.1294], ["C", 0.3333, 0.0, 0.1294], ["C", 0.1667, 0.1667, 0.1294], ["C", 0.3333, 0.5, 0.1294], ["C", 0.5, 0.8333, 0.1294], ["C", 0.5, 0.3333, 0.1294], ["C", 0.6667, 0.6667, 0.1294], ["C", 0.8333, 0.0, 0.1294], ["C", 0.6667, 0.1667, 0.1294], ["C", 0.8333, 0.5, 0.1294], ["C", 0.0, 0.8333, 0.1294], ["C", 0.0, 0.3333, 0.1294], ["Si", 0.1667, 0.6667, 0.1725], ["Si", 0.3333, 0.0, 0.1725], ["Si", 0.1667, 0.1667, 0.1725], ["Si", 0.3333, 0.5, 0.1725], ["Si", 0.5, 0.8333, 0.1725], ["Si", 0.5, 0.3333, 0.1725], ["Si", 0.6667, 0.6667, 0.1725], ["Si", 0.8333, 0.0, 0.1725], ["Si", 0.6667, 0.1667, 0.1725], ["Si", 0.8333, 0.5, 0.1725], ["Si", 0.0, 0.8333, 0.1725], ["Si", 0.0, 0.3333, 0.1725], ["C", 1.0, 0.5, 0.1867], ["C", 0.1667, 0.8333, 0.1867], ["C", 0.0, 0.0, 0.1867], ["C", 0.1667, 0.3333, 0.1867], ["C", 0.3333, 0.6667, 0.1867], ["C", 0.3333, 0.1667, 0.1867], ["C", 0.5, 0.5, 0.1867], ["C", 0.6667, 0.8333, 0.1867], ["C", 0.5, 1.0, 0.1867], ["C", 0.6667, 0.3333, 0.1867], ["C", 0.8333, 0.6667, 0.1867], ["C", 0.8333, 0.1667, 0.1867], ["Si", 1.0, 0.5, 0.23], ["Si", 0.1667, 0.8333, 0.23], ["Si", 0.0, 0.0, 0.23], ["Si", 0.1667, 0.3333, 0.23], ["Si", 0.3333, 0.6667, 0.23], ["Si", 0.3333, 0.1667, 0.23], ["Si", 0.5, 0.5, 0.23], ["Si", 0.6667, 0.8333, 0.23], ["Si", 0.5, 1.0, 0.23], ["Si", 0.6667, 0.3333, 0.23], ["Si", 0.8333, 0.6667, 0.23], ["Si", 0.8333, 0.1667, 0.23], ["C", 0.1667, 0.6667, 0.2444], ["C", 0.3333, 0.0, 0.2444], ["C", 0.1667, 0.1667, 0.2444], ["C", 0.3333, 0.5, 0.2444], ["C", 0.5, 0.8333, 0.2444], ["C", 0.5, 0.3333, 0.2444], ["C", 0.6667, 0.6667, 0.2444], ["C", 0.8333, 0.0, 0.2444], ["C", 0.6667, 0.1667, 0.2444], ["C", 0.8333, 0.5, 0.2444], ["C", 0.0, 0.8333, 0.2444], ["C", 0.0, 0.3333, 0.2444], ["H", 0.1667, 0.6667, 0.2688], ["H", 0.3333, 0.0, 0.2688], ["H", 0.1667, 0.1667, 0.2688], ["H", 0.3333, 0.5, 0.2688], ["H", 0.5, 0.8333, 0.2688], ["H", 0.5, 0.3333, 0.2688], ["H", 0.6667, 0.6667, 0.2688], ["H", 0.8333, 0.0, 0.2688], ["H", 0.6667, 0.1667, 0.2688], ["H", 0.8333, 0.5, 0.2688], ["H", 0.0, 0.8333, 0.2688], ["H", 0.0, 0.3333, 0.2688], ["O", 0.9223, 0.3226, 0.7867], ["O", 0.3392, 0.6012, 0.7724], ["Ti", 0.3306, 0.0087, 0.69], ["O", 0.4561, 0.6604, 0.9078], ["Ti", 0.0011, 0.8521, 0.6898], ["O", 0.0108, 0.651, 0.8919], ["O", 0.6586, 0.3517, 0.9605], ["O", 0.1739, 0.4367, 0.7207], ["O", 0.1359, 0.303, 0.7676], ["O", 0.1683, 0.9997, 0.7091], ["Ti", 0.0102, 0.3662, 0.7486], ["Ti", 0.1473, 0.9661, 0.8068], ["O", 0.7498, 0.9603, 0.7808], ["O", 0.8894, 0.3607, 0.9067], ["Ti", 0.3973, 0.2538, 0.8125], ["O", 0.6515, 0.4772, 0.7161], ["O", 0.8451, 0.5289, 0.7863], ["Ti", 0.3821, 0.0388, 0.8713], ["O", 0.5119, 0.4893, 0.6645], ["Ti", 0.7732, 0.3422, 0.8073], ["O", 0.0307, 0.0032, 0.962], ["O", 0.5463, 0.0712, 0.8547], ["Tb", 0.6631, 0.6693, 0.6965], ["O", 0.8607, 0.3377, 0.7225], ["O", 0.9357, 0.139, 0.7266], ["O", 0.3359, 0.1686, 0.6636], ["Tb", 0.227, 0.9921, 0.9354], ["O", 0.6289, 0.0153, 0.7176], ["O", 0.1823, 0.1422, 0.8251], ["Tb", 0.4084, 0.5819, 0.8207], ["O", 0.8584, 0.7559, 0.7643], ["Tb", 0.7609, 0.1603, 0.8784], ["Ti", 0.4964, 0.3175, 0.9336], ["O", 0.8649, 0.8673, 0.7132], ["Tb", 0.0159, 0.1975, 0.8101], ["O", 0.1651, 0.8101, 0.9633], ["O", 0.3497, 0.1886, 0.9637], ["O", 0.9545, 0.8425, 0.8199], ["Ti", 0.6071, 0.7627, 0.8799], ["O", 0.1639, 0.8437, 0.6633], ["Ti", 0.3385, 0.5025, 0.9346], ["O", 0.3398, 0.692, 0.6643], ["Ti", 0.9986, 0.32, 0.9339], ["O", 0.5602, 0.8102, 0.8415], ["O", 0.0078, 0.5099, 0.6628], ["Ti", 0.2511, 0.7066, 0.7863], ["O", 0.4097, 0.2525, 0.8572], ["O", 0.4762, 0.9921, 0.6628], ["O", 0.1431, 0.8127, 0.7778], ["Tb", 0.4828, 0.0432, 0.756], ["O", 0.1687, 0.3502, 0.9617], ["O", 0.0001, 0.7018, 0.7156], ["O", 0.0403, 0.0305, 0.7744], ["Ti", 0.3109, 0.4314, 0.752], ["Tb", 0.4623, 0.85, 0.9329], ["Tb", 0.0706, 0.508, 0.8678], ["O", 0.2239, 0.9317, 0.8419], ["O", 0.9889, 0.4734, 0.9614], ["Tb", 0.9853, 0.8108, 0.8689], ["O", 0.4829, 0.4878, 0.9616], ["O", 0.8315, 0.1662, 0.6638], ["O", 0.0893, 0.5742, 0.7548], ["Ti", 0.5257, 0.3413, 0.6936], ["O", 0.165, 0.334, 0.6617], ["O", 0.86, 0.1672, 0.9606], ["Ti", 0.6412, 0.9755, 0.8126], ["O", 0.2152, 0.6364, 0.8238], ["Ti", 0.8777, 0.9435, 0.7546], ["O", 0.6521, 0.9401, 0.9004], ["Ti", 0.4983, 0.8421, 0.6924], ["O", 0.0153, 0.0062, 0.6627], ["O", 0.4667, 0.1566, 0.7139], ["O", 0.3274, 0.895, 0.8993], ["O", 0.3472, 0.1006, 0.7872], ["Tb", 0.1517, 0.618, 0.6983], ["O", 0.6464, 0.1475, 0.7935], ["O", 0.6038, 0.3608, 0.8185], ["O", 0.1131, 0.0115, 0.8953], ["Tb", 0.8522, 0.9554, 0.9311], ["O", 0.3608, 0.3606, 0.914], ["Tb", 0.1494, 0.2064, 0.6985], ["O", 0.3377, 0.6509, 0.9623], ["O", 0.384, 0.3926, 0.7918], ["O", 0.4987, 0.7112, 0.7159], ["O", 0.7857, 0.7953, 0.8909], ["O", 0.8369, 0.684, 0.961], ["Ti", 0.606, 0.447, 0.8619], ["O", 0.6421, 0.8341, 0.664], ["O", 0.171, 0.45, 0.9089], ["O", 0.6596, 0.8494, 0.9612], ["Ti", 0.8006, 0.1634, 0.7044], ["O", 0.8511, 0.3587, 0.8443], ["O", 0.8047, 0.0772, 0.8361], ["Ti", 0.9767, 0.6738, 0.7569], ["O", 0.4402, 0.161, 0.9098], ["O", 0.5183, 0.5529, 0.8613], ["Tb", 0.8607, 0.5382, 0.9304], ["O", 0.1464, 0.3625, 0.8454], ["O", 0.4842, 0.013, 0.9629], ["Tb", 0.1934, 0.2394, 0.8798], ["O", 0.3411, 0.8612, 0.7137], ["O", 0.7832, 0.596, 0.847], ["O", 0.9639, 0.1674, 0.905], ["O", 0.6254, 0.6537, 0.801], ["O", 0.6455, 0.3256, 0.6638], ["O", 0.362, 0.344, 0.7219], ["Ti", 0.7865, 0.661, 0.8063], ["O", 0.6498, 0.4364, 0.902], ["O", 0.8477, 0.7032, 0.6633], ["O", 0.4369, 0.8695, 0.7892]]}, "structure_after_r2scan": {"lattice_angstrom": [[9.228, 5.328, 0.0], [-9.228, 5.328, 0.0], [0.0, 0.0, 43.795]], "sites_fractional": [["Si", 0.9987, 0.4999, 0.6265], ["Si", 0.1654, 0.833, 0.625], ["Si", 0.0019, 0.0016, 0.6254], ["Si", 0.1656, 0.3354, 0.6256], ["Si", 0.3334, 0.6697, 0.6264], ["Si", 0.3323, 0.1679, 0.6255], ["Si", 0.4997, 0.4965, 0.6268], ["Si", 0.6626, 0.8345, 0.6261], ["Si", 0.4965, 0.0, 0.6253], ["Si", 0.6639, 0.332, 0.6266], ["Si", 0.8349, 0.6707, 0.6258], ["Si", 0.8338, 0.1676, 0.6259], ["C", 0.1664, 0.6671, 0.6116], ["C", 0.3313, 0.0009, 0.6113], ["C", 0.1668, 0.1684, 0.6113], ["C", 0.3353, 0.5028, 0.6126], ["C", 0.4987, 0.8349, 0.6112], ["C", 0.4988, 0.3324, 0.6113], ["C", 0.6652, 0.6674, 0.6126], ["C", 0.8326, 0.9994, 0.6124], ["C", 0.6659, 0.1664, 0.6122], ["C", 0.8312, 0.5008, 0.6126], ["C", 0.0005, 0.8346, 0.6109], ["C", 0.9983, 0.3337, 0.6113], ["Si", 0.1667, 0.6666, 0.5685], ["Si", 0.3328, 0.0001, 0.5681], ["Si", 0.1668, 0.1669, 0.5683], ["Si", 0.334, 0.5007, 0.5689], ["Si", 0.4996, 0.8334, 0.5682], ["Si", 0.4996, 0.3332, 0.5683], ["Si", 0.6661, 0.6665, 0.5688], ["Si", 0.8331, 0.9997, 0.5686], ["Si", 0.6666, 0.1667, 0.5686], ["Si", 0.8327, 0.4999, 0.5689], ["Si", 0.0002, 0.8334, 0.568], ["Si", 0.9995, 0.3333, 0.5684], ["C", 0.1667, 0.5, 0.554], ["C", 0.3333, 0.8333, 0.554], ["C", 0.1667, 1.0, 0.554], ["C", 0.3333, 0.3333, 0.554], ["C", 0.5, 0.6667, 0.554], ["C", 0.5, 0.1667, 0.554], ["C", 0.6667, 0.5, 0.554], ["C", 0.8333, 0.8333, 0.554], ["C", 0.6667, 1.0, 0.554], ["C", 0.8333, 0.3333, 0.554], ["C", 0.0, 0.6667, 0.554], ["C", 0.0, 0.1667, 0.554], ["Si", 0.1667, 0.5, 0.5108], ["Si", 0.3333, 0.8333, 0.5108], ["Si", 0.1667, 1.0, 0.5108], ["Si", 0.3333, 0.3333, 0.5108], ["Si", 0.5, 0.6667, 0.5108], ["Si", 0.5, 0.1667, 0.5108], ["Si", 0.6667, 0.5, 0.5108], ["Si", 0.8333, 0.8333, 0.5108], ["Si", 0.6667, 1.0, 0.5108], ["Si", 0.8333, 0.3333, 0.5108], ["Si", 0.0, 0.6667, 0.5108], ["Si", 0.0, 0.1667, 0.5108], ["C", 0.1667, 0.6667, 0.4964], ["C", 0.3333, 0.0, 0.4964], ["C", 0.1667, 0.1667, 0.4964], ["C", 0.3333, 0.5, 0.4964], ["C", 0.5, 0.8333, 0.4964], ["C", 0.5, 0.3333, 0.4964], ["C", 0.6667, 0.6667, 0.4964], ["C", 0.8333, 0.0, 0.4964], ["C", 0.6667, 0.1667, 0.4964], ["C", 0.8333, 0.5, 0.4964], ["C", 0.0, 0.8333, 0.4964], ["C", 0.0, 0.3333, 0.4964], ["Si", 0.1667, 0.6667, 0.4533], ["Si", 0.3333, 0.0, 0.4533], ["Si", 0.1667, 0.1667, 0.4533], ["Si", 0.3333, 0.5, 0.4533], ["Si", 0.5, 0.8333, 0.4533], ["Si", 0.5, 0.3333, 0.4533], ["Si", 0.6667, 0.6667, 0.4533], ["Si", 0.8333, 0.0, 0.4533], ["Si", 0.6667, 0.1667, 0.4533], ["Si", 0.8333, 0.5, 0.4533], ["Si", 0.0, 0.8333, 0.4533], ["Si", 0.0, 0.3333, 0.4533], ["C", 1.0, 0.5, 0.439], ["C", 0.1667, 0.8333, 0.439], ["C", 0.0, 0.0, 0.439], ["C", 0.1667, 0.3333, 0.439], ["C", 0.3333, 0.6667, 0.439], ["C", 0.3333, 0.1667, 0.439], ["C", 0.5, 0.5, 0.439], ["C", 0.6667, 0.8333, 0.439], ["C", 0.5, 1.0, 0.439], ["C", 0.6667, 0.3333, 0.439], ["C", 0.8333, 0.6667, 0.439], ["C", 0.8333, 0.1667, 0.439], ["Si", 1.0, 0.5, 0.3958], ["Si", 0.1667, 0.8333, 0.3958], ["Si", 0.0, 0.0, 0.3958], ["Si", 0.1667, 0.3333, 0.3958], ["Si", 0.3333, 0.6667, 0.3958], ["Si", 0.3333, 0.1667, 0.3958], ["Si", 0.5, 0.5, 0.3958], ["Si", 0.6667, 0.8333, 0.3958], ["Si", 0.5, 1.0, 0.3958], ["Si", 0.6667, 0.3333, 0.3958], ["Si", 0.8333, 0.6667, 0.3958], ["Si", 0.8333, 0.1667, 0.3958], ["C", 0.1667, 0.6667, 0.3814], ["C", 0.3333, 0.0, 0.3814], ["C", 0.1667, 0.1667, 0.3814], ["C", 0.3333, 0.5, 0.3814], ["C", 0.5, 0.8333, 0.3814], ["C", 0.5, 0.3333, 0.3814], ["C", 0.6667, 0.6667, 0.3814], ["C", 0.8333, 0.0, 0.3814], ["C", 0.6667, 0.1667, 0.3814], ["C", 0.8333, 0.5, 0.3814], ["C", 0.0, 0.8333, 0.3814], ["C", 0.0, 0.3333, 0.3814], ["H", 0.1667, 0.6667, 0.3569], ["H", 0.3333, 0.0, 0.3569], ["H", 0.1667, 0.1667, 0.3569], ["H", 0.3333, 0.5, 0.3569], ["H", 0.5, 0.8333, 0.3569], ["H", 0.5, 0.3333, 0.3569], ["H", 0.6667, 0.6667, 0.3569], ["H", 0.8333, 0.0, 0.3569], ["H", 0.6667, 0.1667, 0.3569], ["H", 0.8333, 0.5, 0.3569], ["H", 0.0, 0.8333, 0.3569], ["H", 0.0, 0.3333, 0.3569], ["Si", 0.9989, 0.4935, 0.9994], ["Si", 0.164, 0.8237, 0.0005], ["Si", 0.008, 0.9989, 0.9999], ["Si", 0.1672, 0.3335, 0.0004], ["Si", 0.3329, 0.6617, 0.0005], ["Si", 0.3366, 0.1697, 0.0018], ["Si", 0.4992, 0.498, 0.9998], ["Si", 0.6648, 0.8343, 0.9989], ["Si", 0.4964, 0.0021, 0.9997], ["Si", 0.6668, 0.3354, 0.999], ["Si", 0.8345, 0.6716, 0.9982], ["Si", 0.8371, 0.1636, 0.999], ["C", 0.1658, 0.6593, 0.0144], ["C", 0.3298, 0.9983, 0.0147], ["C", 0.1688, 0.1686, 0.0145], ["C", 0.3341, 0.4977, 0.0148], ["C", 0.4982, 0.8337, 0.0137], ["C", 0.503, 0.3348, 0.0149], ["C", 0.6654, 0.6669, 0.013], ["C", 0.8361, 0.9975, 0.0133], ["C", 0.6694, 0.1677, 0.0125], ["C", 0.8346, 0.5017, 0.0127], ["C", 0.0011, 0.8312, 0.0147], ["C", 0.9997, 0.33, 0.0145], ["Si", 0.1662, 0.6649, 0.0575], ["Si", 0.3322, 0.9994, 0.0575], ["Si", 0.1667, 0.167, 0.0576], ["Si", 0.3334, 0.4995, 0.0577], ["Si", 0.4995, 0.8333, 0.0571], ["Si", 0.5009, 0.3339, 0.0577], ["Si", 0.6664, 0.6667, 0.0568], ["Si", 0.8338, 0.9993, 0.0569], ["Si", 0.6675, 0.1671, 0.0567], ["Si", 0.8336, 0.5005, 0.0567], ["Si", 0.9998, 0.8327, 0.0574], ["Si", 0.9998, 0.3326, 0.0575], ["C", 0.1667, 0.5, 0.0717], ["C", 0.3333, 0.8333, 0.0717], ["C", 0.1667, 1.0, 0.0717], ["C", 0.3333, 0.3333, 0.0717], ["C", 0.5, 0.6667, 0.0717], ["C", 0.5, 0.1667, 0.0717], ["C", 0.6667, 0.5, 0.0717], ["C", 0.8333, 0.8333, 0.0717], ["C", 0.6667, 1.0, 0.0717], ["C", 0.8333, 0.3333, 0.0717], ["C", 0.0, 0.6667, 0.0717], ["C", 0.0, 0.1667, 0.0717], ["Si", 0.1667, 0.5, 0.115], ["Si", 0.3333, 0.8333, 0.115], ["Si", 0.1667, 1.0, 0.115], ["Si", 0.3333, 0.3333, 0.115], ["Si", 0.5, 0.6667, 0.115], ["Si", 0.5, 0.1667, 0.115], ["Si", 0.6667, 0.5, 0.115], ["Si", 0.8333, 0.8333, 0.115], ["Si", 0.6667, 1.0, 0.115], ["Si", 0.8333, 0.3333, 0.115], ["Si", 0.0, 0.6667, 0.115], ["Si", 0.0, 0.1667, 0.115], ["C", 0.1667, 0.6667, 0.1294], ["C", 0.3333, 0.0, 0.1294], ["C", 0.1667, 0.1667, 0.1294], ["C", 0.3333, 0.5, 0.1294], ["C", 0.5, 0.8333, 0.1294], ["C", 0.5, 0.3333, 0.1294], ["C", 0.6667, 0.6667, 0.1294], ["C", 0.8333, 0.0, 0.1294], ["C", 0.6667, 0.1667, 0.1294], ["C", 0.8333, 0.5, 0.1294], ["C", 0.0, 0.8333, 0.1294], ["C", 0.0, 0.3333, 0.1294], ["Si", 0.1667, 0.6667, 0.1725], ["Si", 0.3333, 0.0, 0.1725], ["Si", 0.1667, 0.1667, 0.1725], ["Si", 0.3333, 0.5, 0.1725], ["Si", 0.5, 0.8333, 0.1725], ["Si", 0.5, 0.3333, 0.1725], ["Si", 0.6667, 0.6667, 0.1725], ["Si", 0.8333, 0.0, 0.1725], ["Si", 0.6667, 0.1667, 0.1725], ["Si", 0.8333, 0.5, 0.1725], ["Si", 0.0, 0.8333, 0.1725], ["Si", 0.0, 0.3333, 0.1725], ["C", 1.0, 0.5, 0.1867], ["C", 0.1667, 0.8333, 0.1867], ["C", 0.0, 0.0, 0.1867], ["C", 0.1667, 0.3333, 0.1867], ["C", 0.3333, 0.6667, 0.1867], ["C", 0.3333, 0.1667, 0.1867], ["C", 0.5, 0.5, 0.1867], ["C", 0.6667, 0.8333, 0.1867], ["C", 0.5, 1.0, 0.1867], ["C", 0.6667, 0.3333, 0.1867], ["C", 0.8333, 0.6667, 0.1867], ["C", 0.8333, 0.1667, 0.1867], ["Si", 1.0, 0.5, 0.23], ["Si", 0.1667, 0.8333, 0.23], ["Si", 0.0, 0.0, 0.23], ["Si", 0.1667, 0.3333, 0.23], ["Si", 0.3333, 0.6667, 0.23], ["Si", 0.3333, 0.1667, 0.23], ["Si", 0.5, 0.5, 0.23], ["Si", 0.6667, 0.8333, 0.23], ["Si", 0.5, 1.0, 0.23], ["Si", 0.6667, 0.3333, 0.23], ["Si", 0.8333, 0.6667, 0.23], ["Si", 0.8333, 0.1667, 0.23], ["C", 0.1667, 0.6667, 0.2444], ["C", 0.3333, 0.0, 0.2444], ["C", 0.1667, 0.1667, 0.2444], ["C", 0.3333, 0.5, 0.2444], ["C", 0.5, 0.8333, 0.2444], ["C", 0.5, 0.3333, 0.2444], ["C", 0.6667, 0.6667, 0.2444], ["C", 0.8333, 0.0, 0.2444], ["C", 0.6667, 0.1667, 0.2444], ["C", 0.8333, 0.5, 0.2444], ["C", 0.0, 0.8333, 0.2444], ["C", 0.0, 0.3333, 0.2444], ["H", 0.1667, 0.6667, 0.2688], ["H", 0.3333, 0.0, 0.2688], ["H", 0.1667, 0.1667, 0.2688], ["H", 0.3333, 0.5, 0.2688], ["H", 0.5, 0.8333, 0.2688], ["H", 0.5, 0.3333, 0.2688], ["H", 0.6667, 0.6667, 0.2688], ["H", 0.8333, 0.0, 0.2688], ["H", 0.6667, 0.1667, 0.2688], ["H", 0.8333, 0.5, 0.2688], ["H", 0.0, 0.8333, 0.2688], ["H", 0.0, 0.3333, 0.2688], ["O", 0.9212, 0.3097, 0.7862], ["O", 0.3375, 0.5877, 0.773], ["Ti", 0.3319, 0.0036, 0.6898], ["O", 0.4549, 0.6498, 0.9083], ["Ti", 0.0038, 0.8465, 0.6891], ["O", 0.0125, 0.6424, 0.8928], ["O", 0.6574, 0.3482, 0.961], ["O", 0.1746, 0.428, 0.7212], ["O", 0.135, 0.2897, 0.7673], ["O", 0.1684, 0.9924, 0.7094], ["Ti", 0.0086, 0.3512, 0.748], ["Ti", 0.1459, 0.9521, 0.8073], ["O", 0.745, 0.9411, 0.7804], ["O", 0.886, 0.3513, 0.907], ["Ti", 0.3947, 0.2387, 0.8128], ["O", 0.6523, 0.4707, 0.7162], ["O", 0.841, 0.5136, 0.7864], ["Ti", 0.3797, 0.0294, 0.8722], ["O", 0.5124, 0.4846, 0.6645], ["Ti", 0.7717, 0.3273, 0.8071], ["O", 0.032, 0.001, 0.9628], ["O", 0.5433, 0.0599, 0.8563], ["Tb", 0.6628, 0.663, 0.6964], ["O", 0.8585, 0.3273, 0.7226], ["O", 0.9361, 0.1334, 0.7267], ["O", 0.3349, 0.1657, 0.6639], ["Tb", 0.2244, 0.9854, 0.9364], ["O", 0.6301, 0.008, 0.7175], ["O", 0.1811, 0.1284, 0.8258], ["Tb", 0.3973, 0.5617, 0.8218], ["O", 0.8547, 0.741, 0.7645], ["Tb", 0.76, 0.1481, 0.8787], ["Ti", 0.4948, 0.31, 0.9342], ["O", 0.867, 0.8602, 0.7135], ["Tb", 0.0157, 0.1851, 0.81], ["O", 0.1607, 0.8021, 0.9639], ["O", 0.3499, 0.1841, 0.9642], ["O", 0.9524, 0.8292, 0.8201], ["Ti", 0.6044, 0.7485, 0.8801], ["O", 0.1637, 0.8388, 0.6633], ["Ti", 0.3353, 0.4937, 0.9354], ["O", 0.3393, 0.688, 0.6642], ["Ti", 0.9955, 0.3113, 0.9344], ["O", 0.5565, 0.7955, 0.8416], ["O", 0.0043, 0.5043, 0.663], ["Ti", 0.2497, 0.6946, 0.7862], ["O", 0.4066, 0.241, 0.8576], ["O", 0.4763, 0.9888, 0.6629], ["O", 0.1382, 0.7972, 0.7786], ["Tb", 0.4829, 0.0305, 0.7554], ["O", 0.1676, 0.3462, 0.9622], ["O", 0.0012, 0.6954, 0.7158], ["O", 0.0379, 0.0172, 0.7752], ["Ti", 0.31, 0.4203, 0.752], ["Tb", 0.4647, 0.8443, 0.9333], ["Tb", 0.0679, 0.497, 0.8683], ["O", 0.2189, 0.9192, 0.843], ["O", 0.9873, 0.4675, 0.9617], ["Tb", 0.983, 0.7988, 0.8691], ["O", 0.4811, 0.4816, 0.9619], ["O", 0.8324, 0.1616, 0.6635], ["O", 0.0867, 0.5618, 0.755], ["Ti", 0.5276, 0.3353, 0.6931], ["O", 0.1653, 0.3351, 0.6621], ["O", 0.8601, 0.1633, 0.9612], ["Ti", 0.6397, 0.9576, 0.8123], ["O", 0.2132, 0.6273, 0.824], ["Ti", 0.8771, 0.9281, 0.7547], ["O", 0.6534, 0.9271, 0.9005], ["Ti", 0.4983, 0.836, 0.6916], ["O", 0.015, 0.0015, 0.663], ["O", 0.4667, 0.1511, 0.7142], ["O", 0.3246, 0.887, 0.9002], ["O", 0.345, 0.0841, 0.788], ["Tb", 0.1522, 0.6096, 0.698], ["O", 0.6462, 0.1313, 0.794], ["O", 0.6009, 0.3412, 0.8193], ["O", 0.0999, 0.9983, 0.8969], ["Tb", 0.853, 0.9412, 0.931], ["O", 0.3585, 0.3515, 0.9147], ["Tb", 0.1512, 0.1999, 0.6975], ["O", 0.3379, 0.6456, 0.9627], ["O", 0.3816, 0.3768, 0.7919], ["O", 0.4981, 0.707, 0.716], ["O", 0.7806, 0.7753, 0.8917], ["O", 0.8367, 0.684, 0.961], ["Ti", 0.6042, 0.4332, 0.8621], ["O", 0.6419, 0.8301, 0.6641], ["O", 0.1687, 0.4387, 0.9087], ["O", 0.6604, 0.8469, 0.9616], ["Ti", 0.8011, 0.1552, 0.7039], ["O", 0.8534, 0.3438, 0.8439], ["O", 0.8024, 0.0603, 0.8362], ["Ti", 0.9751, 0.659, 0.7565], ["O", 0.4351, 0.1519, 0.9103], ["O", 0.5166, 0.5391, 0.862], ["Tb", 0.8592, 0.5323, 0.931], ["O", 0.1549, 0.3569, 0.8446], ["O", 0.4815, 0.0079, 0.9631], ["Tb", 0.1914, 0.2299, 0.8806], ["O", 0.3414, 0.8565, 0.7138], ["O", 0.7829, 0.5801, 0.8469], ["O", 0.9614, 0.158, 0.9055], ["O", 0.6207, 0.6349, 0.8025], ["O", 0.6465, 0.3204, 0.6637], ["O", 0.3643, 0.3389, 0.7216], ["Ti", 0.7842, 0.6465, 0.8062], ["O", 0.6473, 0.4244, 0.9024], ["O", 0.8478, 0.6987, 0.6633], ["O", 0.4341, 0.8564, 0.7894]]}, "definitions": "The barrier for holes is the channel's valence edge less the insulator's, and that for electrons is the insulator's conduction edge less the channel's. By our own rule, the glass's valence edge passes over one filled level for every 20 anions, which in oxides usually puts it 0.2 to 0.7 eV under the highest, and with nitrogen can put it further. Its conduction edge passes over up to as many empty levels that are spread over fewer than ten atoms.", "notes_on_the_results": {"known_limit": "Against 12 measured cases on GaN and SiC, ten of this method's conduction edges were within about 0.8 eV, as often high as low. MgO's was about 3 eV too low, and that of an oxide of Al and Ti 1.5 eV too high. So a change in the barrier for electrons between insulators was no better than predicting none. Where our DFT code holds a lanthanide's 4f shell in the core, it uses pslibrary's PAW files with an added f projector. That projector was set by agreement with VASP, so a repeat in VASP isn't wholly independent. "}, "run_times": ["r²SCAN and HSE06 on the channel's crystal in our DFT code (8 atoms): 8 s on 16 vCPUs (Intel Xeon).", "melt, quench and vibrations of the glass with PET-MAD, 6 runs (98 atoms): 2,085 to 2,365 s each on 4 vCPUs (AMD EPYC).", "r²SCAN relaxation of the glass in our DFT code, 6 runs (98 atoms): 110 to 521 s each on 16 vCPUs (AMD EPYC, Intel Xeon).", "levels of the glass in our DFT code, once with HSE06 and twice with dielectric-dependent PBE0, 6 runs (98 atoms): 219 to 518 s each on 16 vCPUs (AMD EPYC, Intel Xeon).", "melt and quench of the insulator on the channel with PET-MAD, 10 runs (278 atoms): 1,041 to 1,723 s each on 16 vCPUs (AMD EPYC, Intel Xeon).", "r²SCAN relaxation of the stack in our DFT code, 10 runs (374 atoms): 182 to 368 s each on 16 vCPUs (AMD EPYC, Intel Xeon)."]}